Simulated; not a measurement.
{"film": "amorphous In–Ga–Zn oxide (In:Ga:Zn = 4:2:3)", "defect": "one added H", "method": "Plane-wave PAW DFT in VASP 6.6.1, with the potentials In_d, Ga_d_GW, Zn, O and H, at 450 eV, in a periodic amorphous cell of about 72 metal atoms, made self-consistent at the one k-point (¼, ¼, ¼). Each run begins with a rough one in PBEsol, which in a charged cell gives a BRMIX warning, as it starts from neutral atoms. Every run is a single point at a structure that r²SCAN relaxed in our DFT code, in a cell that a learned potential had quenched. A defect's structure is a minimum from a search about one site. It needn't be the lowest there, nor its charge the stable one. The cell has one defect for about 100 O, and a uniform background cancels any charge. Its O are matched to the perfect film's by the least movement, which also names any vacant site, and a distance from the defect is from the nearest of that site and its H. The O K edge is the absorption of X-rays by one O's 1s electron, in the dipole approximation, as the mean of three polarisations. The cell is made self-consistent, without spin, with a whole 1s electron or half of one taken from that O and from the cell, in the meta-GGA r²SCAN or LAK. With that density held, the empty levels are found at four special k-points. A line's energy is its level, plus the cost in total energy of the whole hole in the same functional, plus one constant for each method, which puts crystalline ZnO's highest peak at 537.6 eV, the median of seven published spectra, which span 1.1 eV. Lines are Gaussians, 1 eV wide at half height, and there are no vibrations or excitations of a second electron. Everything is for 528 to 548 eV. The edge is where the cross-section first reaches 0.25 Mb, the mean energy is weighted by it, and a peak is a maximum that stands out by 3% of the highest. An initial-state shift is the depth of r²SCAN's 1s level with no hole, less the mean in the perfect cell. For that, the levels of the half of the atoms that lie furthest from the defect are aligned with the perfect cell's. The O is the hydroxyl's, or at a vacancy the one within 4 Å whose level the vacancy changes most, up or down. It's compared with the O at the same site of the perfect film. A film's spectrum would be the mean over all its O. The initial-state shifts aren't corrected for the charged defect's periodic images or background. In, Ga and Zn count as bonded to O within 2.65, 2.35 and 2.5 Å, and to H within 2.45, 2.2 and 2.25, and H to O within 1.3.", "film's_making": "The film is modelled by 6 cubic, periodic and stoichiometric cells of 168 atoms, with no surface and no hydrogen of their own. A learned potential cooled each from a melt, at 10 K/ps from 1,900 to 700 K, at no pressure. 2 more of this film's cells were dropped for beginning to crystallise. r²SCAN relaxed the cells to zero pressure, though a cube keeps a shear stress of about 1 GPa, and aged them: it put a vacancy (neutral, and +2) or a proton at each O, or a hydride beside each metal atom, relaxed, undid that and relaxed again, and kept any form that was over 0.04 eV lower with no O–O or metal–metal bond. A wider search can still find lower ones. A sputtered or ALD film isn't made so, and its structure may differ.", "known_errors": "At three sites in r²SCAN with a whole hole, a 3×3×3 mesh in place of the four k-points changed the cross-section by 1% on average, and moved the edge and peaks by at most 0.1 eV, though a faint peak can come or go. No larger cell was tried, and no second code has repeated a spectrum.", "lab_check": "Six measured peaks of crystalline β-Ga₂O₃, In₂O₃ and Mg(OH)₂ were compared with our nearest ones. On the scale that we had fixed beforehand, from the highest peaks of ZnO and MgO, r²SCAN's with a whole hole were 1.0 eV off on average, or 30% of the peaks' spacing, which misses our bar of 15%. That matched different peaks of MgO, so after seeing the spectra we set the scale here on ZnO alone. On it the miss is 0.5 eV (15%) with a whole hole in either functional, which is no fresh test. Half a hole does as well on the oxides, but gives no separate first peak in the hydroxide. The heights weren't checked, and we found no measured spectrum of a film like these or of a defect.", "series": "O K edges: added H atoms in amorphous In–Ga–Zn oxide (In:Ga:Zn = 4:2:3)", "cell": {"name": "cell 3, site 76", "atoms_with_no_defect": "In32 Ga16 Zn24 O96", "side_Å": 13.0, "film's_density_g/cm³": 6.04}, "charge": "+1", "hydrogen_is": "a hydroxyl", "atoms_within_4_Å_of_the_defect_or_described_below,_by_their_numbers_in_this_cell,_xyz_in_Å": "H 168: 0.00 0.00 0.00; O 88: 0.84 0.49 -0.28; O 157: -1.18 -1.04 0.61; Zn 61: 0.36 0.05 -2.42; In 0: 2.18 -0.16 1.27; Zn 51: 0.87 2.44 -0.06; In 16: -1.28 -0.11 2.39; O 72: -1.51 0.33 -2.32; O 79: -1.08 2.62 -0.13; Ga 39: -2.15 1.62 -1.23; O 94: 0.45 1.04 2.74; O 76: 1.15 -1.69 2.16; In 26: -0.24 -2.90 1.00; Zn 54: -2.92 -1.17 -0.37; O 156: 1.80 -1.25 -2.33; O 107: 0.03 -3.03 -1.17; O 80: -3.47 0.68 -0.29; O 143: 3.69 -0.42 -0.15; O 116: -2.74 1.28 2.60; Ga 33: 3.44 -0.55 -1.95", "O": "atom 88", "is": "a hydroxyl's O", "neighbours_(and_how_many_O_each_metal_has)": "Zn at 1.97 Å (4 O), In at 2.15 Å (5 O), Zn at 2.24 Å (4 O); H at 1.005 Å", "from_the_defect_Å": 1.0, "in_the_perfect_film": "Zn at 1.87 Å (4 O), Zn at 1.99 Å (4 O), In at 2.03 Å (4 O)", "moved_from_there_Å": 0.4, "initial-state_shift_in_r²SCAN_eV": 1.13, "of_which_the_change_from_the_perfect_film_eV": 1.63, "absorption_in_the_perfect_film": {"cross-section_in_Mb_at_every_0.5_eV_from_528_eV": {"r²SCAN, whole hole": "0.00 0.00 0.00 0.01 0.06 0.16 0.26 0.33 0.39 0.50 0.63 0.76 0.85 0.87 0.78 0.70 0.71 0.71 0.65 0.63 0.70 0.71 0.60 0.52 0.49 0.45 0.44 0.44 0.40 0.36 0.34 0.35 0.39 0.42 0.40 0.40 0.42 0.39 0.38 0.43 0.48", "r²SCAN, half a hole": "0.00 0.00 0.01 0.03 0.08 0.15 0.27 0.37 0.45 0.51 0.59 0.72 0.82 0.91 0.92 0.86 0.86 0.80 0.72 0.77 0.90 0.87 0.75 0.67 0.60 0.56 0.57 0.54 0.49 0.44 0.43 0.44 0.45 0.45 0.46 0.48 0.46 0.43 0.46 0.53 0.53", "LAK, whole hole": "0.00 0.00 0.00 0.02 0.08 0.19 0.26 0.32 0.41 0.55 0.69 0.78 0.83 0.81 0.70 0.67 0.70 0.68 0.61 0.61 0.68 0.68 0.57 0.51 0.48 0.44 0.42 0.41 0.37 0.34 0.32 0.34 0.38 0.41 0.40 0.40 0.42 0.38 0.38 0.44 0.48"}, "peaks_in_eV_(and_Mb)": {"r²SCAN, whole hole": "534.4 (0.87), 538.3 (0.72), 546.0 (0.42)", "r²SCAN, half a hole": "534.8 (0.93), 538.1 (0.91), 545.5 (0.48)", "LAK, whole hole": "534.1 (0.84), 536.1 (0.71), 538.2 (0.70), 545.9 (0.42)"}, "edge_eV": {"r²SCAN, whole hole": 530.93, "r²SCAN, half a hole": 530.94, "LAK, whole hole": 530.9}, "mean_energy_eV": {"r²SCAN, whole hole": 538.54, "r²SCAN, half a hole": 538.73, "LAK, whole hole": 538.47}}, "absorption_with_the_defect": {"cross-section_in_Mb_at_every_0.5_eV_from_528_eV": {"r²SCAN, whole hole": "0.00 0.00 0.00 0.00 0.00 0.00 0.00 0.01 0.05 0.14 0.21 0.30 0.45 0.63 0.75 0.79 0.81 0.83 0.86 0.97 1.10 1.12 1.02 0.98 1.06 0.99 0.82 0.71 0.61 0.54 0.50 0.45 0.37 0.34 0.33 0.32 0.34 0.34 0.31 0.33 0.35", "r²SCAN, half a hole": "0.00 0.00 0.00 0.00 0.00 0.00 0.00 0.02 0.07 0.14 0.24 0.35 0.44 0.55 0.66 0.75 0.79 0.74 0.65 0.69 0.83 0.90 0.91 1.01 1.20 1.23 1.20 1.15 1.03 0.97 0.86 0.66 0.54 0.47 0.42 0.41 0.42 0.38 0.39 0.43 0.40", "LAK, whole hole": "0.00 0.00 0.00 0.00 0.00 0.00 0.00 0.01 0.06 0.14 0.20 0.29 0.45 0.64 0.77 0.78 0.80 0.82 0.83 0.93 1.08 1.09 1.00 0.97 1.03 0.98 0.81 0.71 0.62 0.52 0.47 0.43 0.37 0.33 0.32 0.31 0.33 0.34 0.32 0.33 0.35"}, "peaks_in_eV_(and_Mb)": {"r²SCAN, whole hole": "538.3 (1.13), 540.1 (1.06)", "r²SCAN, half a hole": "536.0 (0.79), 540.3 (1.24)", "LAK, whole hole": "538.3 (1.11), 540.1 (1.03)"}, "edge_eV": {"r²SCAN, whole hole": 533.26, "r²SCAN, half a hole": 533.02, "LAK, whole hole": 533.35}, "mean_energy_eV": {"r²SCAN, whole hole": 539.48, "r²SCAN, half a hole": 540.1, "LAK, whole hole": 539.47}}, "change_from_the_perfect_film_eV": {"edge": {"r²SCAN, whole hole": 2.33, "r²SCAN, half a hole": 2.09, "LAK, whole hole": 2.45}, "mean energy": {"r²SCAN, whole hole": 0.94, "r²SCAN, half a hole": 1.38, "LAK, whole hole": 1.0}}, "run_times": ["r²SCAN ground state, with core levels and field gradients, in VASP, 2 runs (168 to 169 atoms): 659 to 706 s each on 16 vCPUs (AMD EPYC).", "r²SCAN single point with a core hole, and its absorption at that density, in VASP, 2 runs (168 to 169 atoms): 2,051 to 2,481 s each on 16 vCPUs (AMD EPYC, Intel Xeon).", "r²SCAN single point with half a core hole, and its absorption at that density, in VASP, 2 runs (168 to 169 atoms): 1,901 to 1,910 s each on 16 vCPUs (AMD EPYC, Intel Xeon).", "LAK single point with a core hole, and its absorption at that density, in VASP, 2 runs (168 to 169 atoms): 1,573 to 3,439 s each on 16 vCPUs (Intel Xeon).", "LAK ground state, with core levels and field gradients, in VASP, 2 runs (168 to 169 atoms): 502 to 618 s each on 16 vCPUs (AMD EPYC, Intel Xeon)."]}